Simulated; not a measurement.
{"formula": "ZnNiF4", "space_group": "P-1", "property": "lattice thermal conductivity", "of": {"temperature_K": 600}, "method": {"name": "the phonons' Boltzmann equation with three-phonon, four-phonon and isotope scattering but none by spins, and wave-like tunnelling between branches, on forces from r²SCAN+U", "program": "The DFT code, phono3py 4.13 and FourPhonon 1.3, with our own scripts for the force constants", "known_error": "In our tests near 300 K, some in PBEsol, crystals that were too anharmonic for this method or had imaginary modes came out at 0.3 to 4 times the measured value."}, "notes": ["The crystal is taken as perfectly ordered, and any mixing of its elements on one kind of site, as in a solid solution, would usually lower the conductivity, and greatly if their masses differ widely.", "The forces are those of the antiferromagnetic state that was calculated, at 0 K. Heat that the spins carry is left out, and so is their scattering of phonons. That scattering would lower the lattice's part, above all where the spins are disordered. In our test at 300 K, MnF₂, MnO and MnTe, and NiO and Fe₂O₃ with a U, came out at 0.7 to 1.4 times their measured conductivities, but Cr₂O₃ at 3.4 times.", "An element's sites are numbered in the order in which the structure lists them.", "Wavevectors q are in the reciprocal axes of the conventional cell.", "The remaining notes are on the crystal's structure and ground state.", "In our tests on five chlorides and bromides, the gap in r²SCAN with a U was up to 1.5 eV too narrow. We have tested no fluoride, whose gap may be several eV too narrow.", "r²SCAN+U can choose the wrong magnetic order, or give one to a crystal that really has none."], "caution": "Some of these results are doubtful; see the notes after them.", "values": {"conductivity_W_per_m_K": null}, "structure": {"cell": {"a": 4.914, "b": 5.459, "c": 5.611, "alpha": 71.86, "beta": 71.67, "gamma": 90.05}, "sites": [["Zn", "2i", 0.2469, 0.682, 0.5204], ["Ni", "1a", 0, 0, 0], ["Ni", "1e", 0.5, 0.5, 0], ["F", "2i", 0.1754, 0.4412, 0.3162], ["F", "2i", 0.1882, 0.9725, 0.2565], ["F", "2i", 0.2881, 0.786, 0.8165], ["F", "2i", 0.331, 0.3274, 0.7678]], "relaxed_in": "r²SCAN+U (U = 2.4 eV on Ni)", "starting_structure": "a calculated one from the Alexandria database"}, "ground_state": {"method": "r²SCAN+U", "program": "dft", "energy_above_hull_meV_per_atom": 93, "magnetic_order": "antiferromagnetic"}, "notes_on_the_results": {"notes": ["The conductivity isn't settled, since at 600 K the calculated widths of its phonons are on average 14.6% of their frequencies, and we trust this perturbation theory only up to 8%. The fitted force constants give no imaginary phonon.", "The solution itself came to 1.35 W/(m K), as a mean over directions. That and the figures below may be far off, and count as no values. In our tests, crystals that were too anharmonic mostly came out at 0.4 to 0.9 times their measured conductivities, but CuI at 4 times. The force constants were fitted to the forces in 70 randomly displaced supercells, with Born charges found by perturbation theory with PBEsol+U, on the crystal as relaxed in that, with a U of 6.2 eV on Ni.", "By direction, the solution came to 1.31 W/(m K) along a, 1.21 along b and 1.67 along c, and its principal values are 1.00, 1.39 and 1.67. The lowest lies 35° from the normal to a and c.", "The heat capacity is 3.53 MJ/(m³ K). In displacements as large as classical thermal motion's, the cubic forces are 29% of the harmonic ones. The strongest bonds set that figure, which says little of a loosely held atom. Over all the modes, most of which carry little heat, the phonons' widths are on average 14.6% of their frequencies. Four-phonon collisions make 22% of the scattering of those that carry the heat.", "Half of the heat is carried by phonons below 60 cm⁻¹, and nine tenths below 249, in a spectrum that reaches 606 and whose widest gap runs from 456 to 502. Half is carried by free paths of over 3.3 nm, in modes that hold 0.83% of the heat capacity. Half is carried by phonons that are faster than 2.5 km/s, and half by those that live longer than 1.2 ps. These medians follow whichever modes still carry the heat, so more scattering can raise them.", "By frequency, in steps of 50 cm⁻¹ from zero, the shares of the heat are 38, 34, 9, 6, 3, 2, 2 and 2%, with 4% above 400. By branch, counted from the lowest at each wavevector, the first 6 carry 20, 28, 25, 2, 2 and 1%, and the other 30 together 23%.", "These are the 8 modes with the largest shares of the heat on this mesh of 729 wavevectors, each with its number of equivalent wavevectors, its frequency, speed and lifetime, and their joint share: branch 3 at q = (0, 0, 1/9), ×2, 44 cm⁻¹, 5.9 km/s, 4.0 ps, 3.1%; branch 3 at q = (0, 1/9, 0), ×2, 33 cm⁻¹, 4.8 km/s, 6.2 ps, 3.1%; branch 3 at q = (1/9, 0, 1/9), ×2, 51 cm⁻¹, 5.7 km/s, 3.1 ps, 2.5%; branch 2 at q = (0, 1/9, 0), ×2, 20 cm⁻¹, 3.1 km/s, 8.2 ps, 1.8%; branch 3 at q = (1/9, −1/9, 0), ×2, 55 cm⁻¹, 5.0 km/s, 2.9 ps, 1.6%; branch 3 at q = (0, 1/9, 1/9), ×2, 47 cm⁻¹, 5.4 km/s, 2.3 ps, 1.5%; branch 2 at q = (0, 1/9, 1/9), ×2, 24 cm⁻¹, 2.9 km/s, 7.7 ps, 1.5%; branch 2 at q = (1/9, 1/9, 1/9), ×2, 29 cm⁻¹, 2.8 km/s, 8.5 ps, 1.4%. The modes nearest Γ also stand for the longer waves that the mesh misses, so their shares, and those of the lowest frequencies, depend on the mesh. The four-phonon rates are sampled at random, so the lifetime and share of a mode that is scattered mostly that way can be far off.", "It would be 14% higher without four-phonon scattering, the same with one isotope of each element, and the same by relaxation times, which treat every collision as resisting the flow. Tunnelling between modes gives 52% of it, or 0.71 W/(m K), which is left out of the shares of the heat above. Our own correction for the longest sound waves, which phono3py's mesh samples poorly, gives 7% of the conductivity. In grains of 100 nm, whose walls scatter every phonon, it is 1.30 W/(m K), or 96% as much. That includes 0.71 W/(m K) of tunnelling, which was calculated again with the walls' scattering added to the modes' widths. Of the heat in those grains, tunnelling aside, half is carried below 64 cm⁻¹ and nine tenths below 263, and the lowest three branches carry 70%. With tunnelling, the conductivity within such a grain is 1.27 W/(m K) along a, 1.16 along b and 1.61 along c. Tunnelling isn't calculated again for the mean values without four-phonon scattering and with one isotope of each element, but is held at 0.71 W/(m K).", "By the fitted force constants, the lowest optical mode at Γ is 96 cm⁻¹, with 73% of its kinetic energy on F (41% on F1 and 17% on F2) and 27% on Zn; and the lowest mode of the waves that double the cell, at q = (0, 1/2, 0), is 58 cm⁻¹, with 51% of its kinetic energy on Zn, 27% on F (13% on F1) and 22% on Ni (22% on Ni2). A mode can be low because its atoms are heavy, so these shares needn't show which atom is held most loosely.", "At 600 K its phonons are strongly damped. Heat then also shifts their frequencies, which is left out, and can change the value by a third or more.", "A separate calculation of its harmonic spectrum, by frozen waves, found no imaginary mode at its own wavevectors."]}, "run_times": {"this_property": ["Drawing of randomly displaced supercells: 2 s on 4 vCPUs (AMD EPYC).", "r²SCAN+U single point, 74 runs (spin-polarised): from 12 s (96 atoms, 2 k-points) to 2.2 min (96 atoms, 2×2×2 k-mesh) on 16 vCPUs, summing to 80 min.", "PBEsol+U single point (24 atoms, 36 k-points, spin-polarised): 29 s on 4 vCPUs (Intel Xeon).", "PBEsol+U single point (24 atoms, 144 k-points, spin-polarised): 29 s on 16 vCPUs (Intel Xeon).", "PBEsol+U relaxation (24 atoms, 36 k-points, spin-polarised, 6 steps): 11 s on 16 vCPUs (AMD EPYC).", "PBEsol+U single point with band energies, 3 runs (24 atoms, 144 k-points, spin-polarised): from 24 s (bands at 145 k-points) to 31 s (bands at 30 k-points) on 16 vCPUs, summing to 81 s.", "PBEsol+U DFPT permittivity and Born charges with their ground state (24 atoms, 36 k-points, further k-points of its own for the field's response, spin-polarised): 93 s on 16 vCPUs (Intel Xeon).", "phono3py and FourPhonon, phonon Boltzmann transport with three-phonon scattering and randomly sampled four-phonon processes, after a fit of force constants to given forces (12 atoms, 729 three-phonon q-points): 8.6 min on 16 vCPUs (AMD EPYC).", "Together these used 25 vCPU-hours."]}}